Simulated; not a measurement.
{"formula": "SrCa2LaRu", "space_group": "P4/mmm", "property": "magnetic ground state among collinear orders", "method": {"name": "r²SCAN", "program": "dft", "known_error": "On metals with no moment on V to Ni or in an f shell in our tests, it told rightly whether a magnet has a net moment or is an antiferromagnet in 4 of 7, gave moments to 7 of 18 that have no magnetic order, and made weak magnets' moments several times too large. Its competing phases and elements may have used any of our builds. Put on one zero, their energies agreed within 0.13 meV per atom in nine of ten, but about one magnetic run in fifty ended in another state."}, "notes": ["The moments are spins alone, and a site's is that within a sphere whose radius is about 0.4 of its atom's shortest bond."], "caution": "Some of these results are doubtful; see the notes after them.", "values": {"magnetic_order": "ferromagnetic", "kind_of_order_is_decided_in_this_method": true, "net_moment_μB_per_formula_unit": 0.72, "magnetisation_T": 0.046, "site_moments_μB": {"Sr": 0.11, "Ru": 0.16}, "spin_polarisation_at_fermi_level_percent": -5, "list_of_orders": [{"order": "parallel spins", "energy_meV_per_magnetic_atom": 0}, {"order": "no moments", "energy_meV_per_magnetic_atom": 7.0}]}, "structure": {"cell": {"a": 5.916, "c": 5.208}, "sites": [["Sr", "1a", 0, 0, 0], ["Ca", "2e", 0, 0.5, 0.5], ["La", "1c", 0.5, 0.5, 0], ["Ru", "1d", 0.5, 0.5, 0.5]], "relaxed_in": "r²SCAN", "starting_structure": "a calculated one from the Alexandria database"}, "ground_state": {"method": "r²SCAN", "program": "dft", "energy_above_hull_meV_per_atom": 80}, "notes_on_the_results": {"notes": ["By their coarse meshes of k-points, the list's energies can be several meV off.", "The polarisation is averaged over about 0.1 eV, and is negative since it favours the minority spin.", "DFT often gives a metal weak moments that the real one lacks, so this one's may not be real.", "This is the lowest state found from eight collinear starts. The list's distances and energies, per Ru, are from rougher runs with fewer k-points, on the structure relaxed from parallel spins. With the two compared states relaxed and with the full k-points, the best other state lies 7.8 meV per Ru higher. Most of the moment lies outside the spheres of the atoms that count as magnetic, so these energies aren't couplings between those atoms' spins."]}}